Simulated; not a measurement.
{"formula": "ScBr4", "space_group": "C2/m", "property": "orbital make-up of the electronic states", "method": {"name": "r²SCAN+rVV10, with Löwdin's projections of the states", "program": "our DFT code", "known_error": "In our tests on 61 crystals, our DFT code and VASP agreed within 0.05 eV on a centre and 1 point on a share nine times in ten, but another choice of orbitals often changes a share by 10 to 60% of itself, and typically moves a centre by 0.1 eV, or by 0.3 for an early metal's d and 0.7 for a metal's p."}, "notes": ["Our DFT code projects the states on free atoms' orbitals, made orthogonal by Löwdin's method, and our own script averages over energy, so counts and shares are approximate.", "A shell's centre is the mean energy of the middle 80% of its filled states, over all its element's atoms, and its marks are the means around their 10% and 90% points. Its count includes its share of the bonds, so a formally empty shell has one too.", "Energies are from the valence-band top, and states are counted down to −17 eV. A shell may have gaps between its marks, so its centre is a mean and needn't be a level. Weight in a distant band can pull a mark far out, and the centre too.", "The shares of the highest filled and the lowest empty state are means over any states that are degenerate with them. Those within 0.3 eV can differ, since a flatter band nearby can outweigh that state.", "The rest of the states lies in shells that aren't named, such as most elements' outer s, or in no orbital, as between the atoms. Most metals' empty p shells aren't projected on, so their neighbours' counts and shares take in part of that weight.", "The d shell of Sc is wide enough to take in part of the neighbours' states, so its weight in the filled states can be too high.", "These states are calculated without spin–orbit coupling, which would split Br 4p.", "The remaining notes are on the crystal's structure and ground state.", "The gap of a halide in r²SCAN+rVV10 is typically 25 to 35% too narrow, by our tests."], "structure": {"cell": {"a": 6.688, "b": 11.533, "c": 9.424, "beta": 100.59}, "sites": [["Sc", "4g", 0, 0.1681, 0], ["Br", "4i", 0.1045, 0, 0.8364], ["Br", "4i", 0.338, 0, 0.5238], ["Br", "8j", 0.1353, 0.3231, 0.8344]], "relaxed_in": "r²SCAN+rVV10", "starting_structure": "a calculated one from the Open Quantum Materials Database"}, "values": {"filled_shells": {"Sc 3d": {"electrons_per_atom": 1.5, "centre_eV": null, "lower_mark_eV": null, "upper_mark_eV": -1.3}, "Br 4p": {"electrons_per_atom": 5.3, "centre_eV": -1.92, "lower_mark_eV": -3.5, "upper_mark_eV": -0.5}}, "shares_within_0.3_eV_of_the_valence_band_top_percent": {"Br 4p": 99, "Sc 3d": 1}, "shares_within_0.3_eV_of_the_conduction_band_bottom_percent": {"Br 4p": 89, "Sc 3d": 3, "the rest": 8}, "shares_of_the_highest_filled_state_percent": {"Br 4p": 98, "Sc 3d": 1, "the rest": 1}, "shares_of_the_lowest_empty_state_percent": {"Br 4p": 88, "Sc 3d": 4, "the rest": 8}}, "ground_state": {"method": "r²SCAN+rVV10", "program": "our DFT code", "energy_above_hull_meV_per_atom": 54, "magnetic_order": "none"}, "notes_on_the_results": {"notes": ["Part of Sc 3d lies far down, among the s bands, which pull its lower mark down to −9.3 eV, and can pull its centre too, which comes out at −2.50 eV, so neither is given as a value."]}, "run_times": {"this_property": ["Our DFT code, r²SCAN+rVV10 single point with density of states (10 atoms, 75 k-points, 600-point k-mesh for the density of states): 36 s on 16 vCPUs (Intel Xeon)."]}}